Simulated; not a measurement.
{"formula": "La5Rh3Al2", "space_group": "I2_13", "property": "magnetic moments under pressure", "method": {"name": "r²SCAN, from cells of slightly less and more volume with the shape and atoms relaxed, at 0 K", "program": "dft", "known_error": "In our tests of r²SCAN on three strongly magnetic metals, the net moment's fall with pressure was within 12% of the measured one in two of them, but three times too small in YFe₂, and in 29 crystals whose d ln m/d ln V was 1 or more, another meta-GGA found no magnetic order in half, and typically differed by a factor of two in the rest."}, "caution": "The crystal's structure or ground state is in some doubt; see the notes after the results.", "structure": {"cell": {"a": 10.03}, "sites": [["La", "8a", 0.1055, 0.1055, 0.1055], ["La", "12b", 0.4458, 0, 0.25], ["Rh", "12b", 0.8655, 0, 0.25], ["Al", "8a", 0.2947, 0.2947, 0.2947]], "relaxed_in": "r²SCAN", "starting_structure": "a guess, made by putting other elements into another crystal's structure, and relaxing or resizing it with learned potentials"}, "values": {"log_moment_slope_with_log_volume": 1.72, "hydrostatic_bulk_modulus_GPa": 68.0}, "ground_state": {"method": "r²SCAN", "program": "dft", "energy_above_hull_meV_per_atom": 0, "magnetic_order": "ferromagnetic"}, "notes_on_the_results": {"notes": ["With 2% less and more volume (steps of 0.02 in ln V), and the shape and atoms relaxed, in the same magnetic order, the pressure changes by +1.40 and −1.32 GPa, which is a bulk modulus of 68.0 GPa.", "The integral of the spin density's size, which is 0.14 μB per atom, changes by −3.88% when squeezed and by +3.02% when stretched, so d ln m/d ln V is 1.72. The net moment changes by −0.044 and +0.030 μB per formula unit.", "The remaining notes are on the crystal's structure and ground state.", "DFT often gives a metal weak moments that the real one lacks, so this one's may not be real."]}, "run_times": {"this_property": ["r²SCAN relaxation in a fixed cell, 3 runs (20 atoms, 6×6×6 k-mesh, spin-polarised): from 1.8 min (3 steps) to 2.6 min (4 steps) on 16 vCPUs (AMD EPYC), summing to 6.5 min."]}}